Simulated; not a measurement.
{"formula": "LiNbO3", "space_group": "R3c", "property": "the electronic and static permittivities, Born charges and optical vibrations at Γ", "method": {"name": "the dielectric response, starting from the crystal as relaxed in HSEsol", "program": "our DFT code", "run_in": "HSEsol", "as_run": ["Our DFT code calculated the response to a field and the vibrations at Γ by perturbation theory in HSEsol, for the relaxed crystal. The force constants come from a coarser k-mesh than usual, and are corrected by the change that r²SCAN shows between the two."], "by_quantity": ["birefringence: HSEsol, of the electrons alone, at long wavelengths; in size", "refractive index: HSEsol, of the electrons alone, at long wavelengths"], "in_general": "Perturbation theory gives the electronic permittivity and, except in most magnets, the Born charges. Where it can't take the ground state's functional, another stands in. Harmonic vibrations give the ions' part. Against measurements, r²SCAN's electronic permittivity was typically 5% off (HSE06's 2%), at worst 31% high or 66% low, and the top frequency 3%. Across 120 crystals, r²SCAN's static permittivity was typically 4% off below 20, and 21% above. Our DFT code gives the electrons' response and force constants. A repeat uses VASP. Our own scripts take slopes where runs give only forces or Berry phases, impose symmetry and sum rules, find the modes, and apply Gonze and Lee's formulas."}, "notes": ["Our DFT code calculated the response to a field and the vibrations at Γ by perturbation theory in HSEsol, for the relaxed crystal. The force constants come from a coarser k-mesh than usual, and are corrected by the change that r²SCAN shows between the two."], "values": {"electronic_permittivity": 4.62, "static_permittivity": 35.2, "refractive_index": 2.15, "birefringence": 0.051, "lowest_optical_vibration_at_Γ_in_cm⁻¹": 158, "highest_vibration_at_Γ_without_the_longitudinal_shift_in_cm⁻¹": 926, "highest_vibration_at_Γ_with_the_longitudinal_shift_in_cm⁻¹": 926}, "structure": {"cell": {"a": 5.095, "c": 13.721}, "sites": [["Li", "6a", 0, 0, 0], ["Nb", "6a", 0, 0, 0.2178], ["O", "18b", 0.0468, 0.344, 0.2817]], "relaxed_in": "HSEsol", "starting_structure": "a measured one from the Crystallography Open Database"}, "notes_on_the_results": {"notes": ["Electronic permittivity ε∞, with the ions held: 4.70 in the plane of a and b and 4.48 along c, with a mean of 4.62. Well below the gap and above the vibrations, the mean gives a refractive index of 2.150, and the birefringence is 0.051, with the lower index for a field along c.", "Born charges in e, as means over directions: Li +1.14, Nb +6.98, O −2.71 (principal values −5.15, −1.58 and −1.39). For a shift and a field along c they are +1.03, +6.57 and −2.53.", "Static permittivity, with the ions free and the cell held: 40.6 in the plane of a and b and 24.3 along c, with a mean of 35.2. Of the 30.6 that the ions add to the mean, 14.1 comes from the vibration at 158 cm⁻¹ (kinetic energy 70% O and 27% Nb), 5.59 from that at 256 cm⁻¹ (65% O, 19% Nb and 16% Li) and 4.26 from that at 269 cm⁻¹ (87% O). The polar vibrations' mean frequency, weighted by what each adds and taken over inverse squares, is 202 cm⁻¹.", "Optical vibrations at Γ, without the longitudinal shift, run from 158 to 926 cm⁻¹, and number 27. The lowest one's kinetic energy is 70% O and 27% Nb, and the highest one's 99% O. With the field that a long polar wave brings, the polar vibrations reach 897 cm⁻¹ at most, so the highest frequency is still the 926 of one that isn't polar."]}, "run_times": {"this_calculation": ["Our DFT code, HSEsol DFPT Γ-point phonons with their ground state (10 atoms, 4×4×4 k-mesh): 2.6 min on 16 vCPUs (AMD EPYC).", "Our DFT code, r²SCAN DFPT Γ-point phonons with their ground state (10 atoms, 4×4×4 k-mesh): 81 s on 4 vCPUs (AMD EPYC).", "Our DFT code, r²SCAN DFPT Γ-point phonons with their ground state (10 atoms, 108 k-points): 72 s on 16 vCPUs (Intel Xeon).", "Our DFT code, HSEsol single point (10 atoms, 3×3×3 k-mesh): 5 s on 16 vCPUs (AMD EPYC).", "Our DFT code, HSEsol DFPT permittivity and Born charges with their ground state (10 atoms, 3×3×3 k-mesh, 4×4×4 k-mesh for the field's response in a reduced basis, 3×3×3 k-mesh for the exact exchange in that response): 4.2 min on 16 vCPUs (AMD EPYC).", "Together these used 2.2 vCPU-hours."]}}